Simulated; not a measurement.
{"formula": "Zr3AuZn8", "space_group": "R3m", "property": "Mössbauer parameters", "of": {"nucleus": "197Au"}, "method": {"name": "r²SCAN", "program": "dft", "known_error": "Those of linear gold(I) were 11 to 38% too small, and those of square-planar gold(III) up to 1.9 mm/s off, most of all where the measured one is near zero. These runs use the DFT code's usual PAW data, as the ground state did."}, "notes": ["The hyperfine field rests on the calculated magnetic order, leaves out its orbital and dipolar parts, which can be as large, and isn't given as a value. It has hardly been tested at this nucleus, and may be several times off.", "Spin–orbit coupling is left out, which can move the gradients at and beside Au. In our tests it moved some heavy elements' by next to nothing, and Bi's in Bi₂Se₃ by over half.", "The gradients are those of the magnetic state, whose order, uneven filling of the orbitals or slight distortion can give a site a gradient or an asymmetry that the structure's symmetry forbids.", "The remaining notes are on the crystal's structure and ground state.", "r²SCAN can give a metal moments that are too large, or that the real one lacks, and can choose the wrong order."], "structure": {"cell": {"a": 5.135, "c": 25.327}, "sites": [["Zr", "3a", 0, 0, 0], ["Zr", "3a", 0, 0, 0.1266], ["Zr", "3a", 0, 0, 0.5051], ["Au", "3a", 0, 0, 0.6279], ["Zn", "3a", 0, 0, 0.315], ["Zn", "3a", 0, 0, 0.8144], ["Zn", "9b", 0.1651, 0.8349, 0.3984], ["Zn", "9b", 0.1663, 0.8337, 0.8974]], "relaxed_in": "r²SCAN", "starting_structure": "a calculated one from the Alexandria database"}, "values": {"sites": {"Au": {"isomer_shift_mm_per_s": null, "quadrupole_splitting_mm_per_s": -0.07, "Vzz_1e21_V_per_m2": -0.61, "asymmetry": 0, "Vzz_axis": "along c (towards a neighbouring Zr)", "contact_hyperfine_field_T": null}}}, "ground_state": {"method": "r²SCAN", "program": "dft", "energy_above_hull_meV_per_atom": 53, "magnetic_order": "ferromagnetic"}, "notes_on_the_results": {"notes": ["The parameters are for atoms at rest. Velocities are for the γ ray of 77.3 keV. The splitting has the sign of eQVzz, for the ground level's tabulated quadrupole moment Q of +547 mb (Stone, IAEA, INDC(NDS)-0833, 2021).", "At Au the isomer shift comes out as +1.49 mm/s.", "At Au the calculation gives a contact hyperfine field of −12.5 T, counted as positive along the crystal's net spin moment.", "By Löwdin's projections in the DFT code, Au's d orbitals hold 9.68 electrons, and dxy + dx²−y² − (dxz + dyz)/2 − dz² is 0.00, with z along the axis of Vzz. These counts move charge from anions to cations, so they compare only between sites with like neighbours, and to about 0.03 electron. A positive imbalance makes Vzz more positive, but uneven p orbitals, which aren't counted, often outweigh it.", "The isomer shift is against a source in Pt, from the density at the nucleus by a straight line that is fitted to the measured shifts of 12 sites. It misses those by nearly a fifth of their range, so the shift isn't given as a value."]}, "run_times": {"this_property": ["r²SCAN single point with electric field gradients (12 atoms, 1,323 k-points, spin-polarised): 82 s on 16 vCPUs (Intel Xeon).", "r²SCAN single point with electric field gradients on a coarser k-mesh as a check (12 atoms, 500 k-points, spin-polarised): 79 s on 4 vCPUs (Intel Xeon).", "r²SCAN single point (12 atoms, 512 k-points, spin-polarised): 54 s on 16 vCPUs (AMD EPYC).", "Together these used 42 vCPU-minutes."]}}